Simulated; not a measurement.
{"series": "Pt adatoms on faces of Ta", "what_changes": "the face", "about": "These values are gathered from the members' own records, and the series may have further members that aren't given here. A pair of members is compared in the methods that have both. The methods disagree on it if two put it in opposite orders, each by more than any stated margin, and it's otherwise too close to tell if one is within that margin. Signs are counted likewise. A percentage is null where the mean size is within the margin. Agreement between methods doesn't show that they're right.", "quantities": [{"quantity": "barrier for hopping, in the easiest direction, in eV", "methods_and_checks": ["Plane-wave PAW in the DFT code. Sites and paths were searched on a learned potential that was corrected to each member's first method, and were converged in every semilocal one, while any hybrid's values are single points. A barrier for hopping is the highest saddle on the lowest route that was found from the adatom's lowest site to a copy of it, less that site's energy. On flat faces, mostly of metals, r²SCAN+rVV10's barriers have a median error of 26% against 87 measurements, which misses our mark of 20%."], "members": [{"member": "Ta(100)", "r²SCAN+rVV10": 1.455, "PBEsol": 1.442, "RPBE": 1.171}, {"member": "Ta(110)", "r²SCAN+rVV10": 0.666, "PBEsol": 0.671, "RPBE": 0.61}], "agreement": {"margin": 0.02, "all methods": {"on_each_member's_sign": {"agree": 2, "disagree": 0}, "on_each_pair's_order": {"agree": 1, "disagree": 0}}, "PBEsol against r²SCAN+rVV10": {"on_each_member's_sign": {"agree": 2, "disagree": 0}, "on_each_pair's_order": {"agree": 1, "disagree": 0}, "mean_difference": -0.004, "mean_absolute_difference_as_percent_of_the_mean_size": 0.8, "mean_absolute_difference_in_changes_between_members_as_percent_of_their_mean_size": 2.3}, "RPBE against r²SCAN+rVV10": {"on_each_member's_sign": {"agree": 2, "disagree": 0}, "on_each_pair's_order": {"agree": 1, "disagree": 0}, "mean_difference": -0.17, "mean_absolute_difference_as_percent_of_the_mean_size": 16.0, "mean_absolute_difference_in_changes_between_members_as_percent_of_their_mean_size": 28.9}}}, {"quantity": "adsorption energy, in eV", "methods_and_checks": ["Plane-wave PAW in the DFT code. Sites and paths were searched on a learned potential that was corrected to each member's first method, and were converged in every semilocal one, while any hybrid's values are single points. An adsorption energy is from the clean slab and the free atom, and is negative where the atom binds. Against 26 measured adsorption energies of metal atoms, nearly all on metals, r²SCAN+rVV10's median error is 26% (0.53 eV; always guessing the measured median gives 15%), and it binds too strongly in 21. That misses our mark of 10%."], "members": [{"member": "Ta(100)", "r²SCAN+rVV10": -7.949, "PBEsol": -8.129, "RPBE": -6.831}, {"member": "Ta(110)", "r²SCAN+rVV10": -7.601, "PBEsol": -7.696, "RPBE": -6.546}], "agreement": {"margin": 0.02, "all methods": {"on_each_member's_sign": {"agree": 2, "disagree": 0}, "on_each_pair's_order": {"agree": 1, "disagree": 0}}, "PBEsol against r²SCAN+rVV10": {"on_each_member's_sign": {"agree": 2, "disagree": 0}, "on_each_pair's_order": {"agree": 1, "disagree": 0}, "mean_difference": -0.137, "mean_absolute_difference_as_percent_of_the_mean_size": 1.8, "mean_absolute_difference_in_changes_between_members_as_percent_of_their_mean_size": 24.4}, "RPBE against r²SCAN+rVV10": {"on_each_member's_sign": {"agree": 2, "disagree": 0}, "on_each_pair's_order": {"agree": 1, "disagree": 0}, "mean_difference": 1.09, "mean_absolute_difference_as_percent_of_the_mean_size": 14.0, "mean_absolute_difference_in_changes_between_members_as_percent_of_their_mean_size": 18.1}}}]}